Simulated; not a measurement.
{"formula": "C", "space_group": "R-3m", "property": "optical response and colour of a metal", "method": {"name": "r²SCAN+rVV10", "program": "dft", "known_error": "In our tests on 21 metals, its reflectance near 633 nm missed the measured one by 4 percentage points in the median, but by 19 to 28 in copper, TiN and AuAl₂, and in an earlier test by 38 in VN."}, "notes": ["The spectrum is that of independent particles, without local fields or spin–orbit coupling. The free electrons' damping isn't calculated, but taken as 0.1 eV. The transitions between bands are smeared by 0.1 eV, and their lifetimes, which would smooth peaks and dips, are left out.", "A reflectance is a flat surface's at normal incidence, and the colour is that of its mirror reflection in daylight. They and ε are means over polarisations. The film is free-standing and has that mean ε, and the sunlight is AM1.5G. The sphere is far smaller than the wavelength, and a value for a range is a mean over photon energy. The dip is the lowest clear local minimum from 390 to 750 nm, and its place is only rough.", "Local fields would change ε most for light polarised perpendicular to its layers."], "caution": "Some of these results are doubtful; see the notes after them.", "structure": {"cell": {"a": 2.455, "c": 10.048}, "sites": [["C", "6c", 0, 0, 0.1667]], "relaxed_in": "r²SCAN+rVV10", "starting_structure": "a calculated one from the Alexandria database"}, "values": {"unscreened_plasma_energy_of_free_electrons_eV": null, "polarisation_of_plasmon_and_onset": "none, as they are those of the mean ε", "lowest_plasmon_eV": null, "interband_onset_eV": null, "reflectance_percent": {"450 nm": 23, "550 nm": 24, "633 nm": 25, "650 nm": 25}, "permittivity_at_633_nm": {"ε1": 4.6, "ε2": 5.8}, "dip_in_reflectance": {"wavelength_nm": 460, "reflectance_percent": 23}, "interband_ε2": {"0.5 eV": 19, "0.75 eV": 13, "1 eV": 9.8, "1.25 eV": 8.0, "1.5 eV": 6.9, "2 eV": 5.8, "3 eV": 5.3, "5 eV": 3.6}, "colour_CIELAB": {"L*": 56, "a*": 1, "b*": 1, "C*": 1}, "sunlight_absorbed_by_an_opaque_piece_percent": 73, "daylight_through_a_10_nm_film_percent": 57, "width_of_hyperbolic_range_eV": 0.0, "absorption_of_a_small_sphere_in_water_um2_per_um3": {"400 to 700 nm": 10, "700 to 1350 nm": 5.8}, "mean_interband_ε2_from_800_to_2500_nm": 11}, "ground_state": {"method": "r²SCAN+rVV10", "program": "dft", "energy_above_hull_meV_per_atom": 0, "magnetic_order": "none"}, "notes_on_the_results": {"notes": ["In this method it is a semimetal, whose few free carriers depend on how the Fermi level is smeared. Their plasma energy comes out about 0.6 eV (0.7 across c and 0.1 along c), which is too rough to count as a value, and the plasmon gets none either.", "Up to 8 eV, the mean ε₂ of the transitions between bands has a local peak of 13 at 4.3 eV. It is already over 1 at 0.3 eV, the lowest energy that is looked at, so no onset is given.", "At 633 nm, by axis, ε is 5.4 + 8.5i across c and 3.0 + 0.41i along c. Depending on the polarisation, it reflects 33% across c and 8% along c, a contrast of 26 points by the unrounded values.", "The absorption of a small sphere of it in water has no strong, clear peak between 0.5 and 5 eV, but rises to 68 μm² per μm³ by 5 eV. The sphere's plasmon needs ε₁ near −3.5 and a small ε₂.", "From 4.30 eV to 7.08 eV, ε₁ is negative for one polarisation and positive for another. But to count as hyperbolic it has to be larger in size than ε₂ in both, and no such range is 0.05 eV wide. Within that stretch it comes nearest at 5.64 eV, where ε is −2.5 + 2.6i across c and 2.7 + 0.19i along c.", "The remaining notes are on the crystal's structure and ground state.", "The crystal's relaxation moved far from the starting structure.", "The crystal's relaxation began in space group C2/m with 2 atoms in the primitive cell, and ended within 0.03 Å of the higher symmetry of space group R-3m.", "The ground state's bands, in r²SCAN+rVV10, touch or overlap only slightly, and that functional can close a real gap."]}, "run_times": {"this_property": ["r²SCAN+rVV10 single point with independent-particle optics (2 atoms, 2,048 k-points, 12 bands, k·p interpolation between the k-points): 13 s on 4 vCPUs (AMD EPYC)."]}}